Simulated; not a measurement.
{"formula": "RbAg2TiF8", "space_group": "P-1", "property": "refractive index and optical absorption", "method": {"name": "r²SCAN by independent particles, moved to HSE06's gap, without excitons, local fields, phonons or spin–orbit coupling", "program": "dft", "known_error": "We have no test on magnets, and in our tests on 54 other crystals with direct gaps over 1.2 eV, it missed the refractive index measured below the gap by 3% on average."}, "notes": ["The onsets share the error of HSE06's gap. We have no test on such magnets, and in our tests on 44 magnetic insulators of 3d metals HSE06 missed the measured gap by 0.7 eV on average.", "Coordinates of k are in the reciprocal axes of the conventional cell.", "The remaining notes are on the crystal's structure and ground state.", "r²SCAN can choose the wrong magnetic order, or give one to a crystal that really has none."], "caution": "Some of these results are doubtful; see the notes after them.", "structure": {"cell": {"a": 4.868, "b": 5.445, "c": 7.702, "alpha": 102.24, "beta": 98.83, "gamma": 84.42}, "sites": [["Rb", "1a", 0, 0, 0], ["Ag", "2i", 0.4245, 0.4756, 0.7648], ["Ti", "1b", 0, 0, 0.5], ["F", "2i", 0.1264, 0.7703, 0.3065], ["F", "2i", 0.2214, 0.8274, 0.6635], ["F", "2i", 0.2844, 0.2154, 0.5099], ["F", "2i", 0.4593, 0.2694, 0.9858]], "relaxed_in": "r²SCAN", "starting_structure": "a calculated one from the Alexandria database"}, "values": {"refractive_index_at_long_wavelengths": 1.97, "electronic_permittivity": 3.86, "refractive_index_at_589_nm": 1.54, "refractive_index_at_589_nm_by_polarisation": {"at 12° from c": 1.16, "at 8° from a": 1.62, "nearly perpendicular to the ac plane": 1.76}, "birefringence_at_long_wavelengths": 0.903, "birefringence_at_589_nm": 0.606, "abbe_number": null, "onset_of_direct_absorption_at_1_per_μm_eV": 1.15, "onset_above_band_gap_eV": 0.04, "onset_of_direct_absorption_at_10_per_μm_eV": 1.17, "direct_absorption_at_589_nm_per_μm": 0.73, "efficiency_of_an_ideal_solar_cell_0.5_μm_thick_by_direct_absorption_percent": 15.7}, "ground_state": {"method": "r²SCAN", "program": "dft", "energy_above_hull_meV_per_atom": 70, "magnetic_order": "ferromagnetic", "kind_of_order_is_decided_in_this_method": false}, "notes_on_the_results": {"notes": ["Every transition is moved up by 0.64 eV, which makes the least direct gap 1.15 eV, as in HSE06. The band gap in HSE06 is 1.11 eV, and without phonons nothing is absorbed between the two.", "The transition across r²SCAN's least direct gap, at the zone-boundary point k = (0.5, 0, −0.5), is weak: its Kane energy 2|p|²/m is 0.12 eV, as a mean over polarisations. No transition at that point up to 3.0 eV higher has a mean Kane energy of 1 eV. But absorption is strong just above that gap, so the transition across the least direct gap doesn't describe the edge.", "Some polarisation reaches 1 per μm at 1.15 eV, but from 2.94 to 3.43 eV none does, and only at 3.49 eV do they all. The first polarisation lies at 21° from c and the last at 35° from a, 84° apart. In between, the strongest absorption falls back to 0.00 per μm, at 3.31 eV.", "Up to 8 eV, the mean ε₂, smoothed by 0.1 eV, has 5 peaks, of which the lowest in energy and the most prominent are 7.8 at 1.3 eV, 2.1 at 3.6 eV, 1.1 at 4.6 eV and 2.7 at 7.0 eV.", "Light of 589 nm lies above the direct gap, so the index there is the real part of a complex one, which we haven't tested and which can change fast with the wavelength. The mean index rises by 0.1999 from 656 to 486 nm, for an Abbe number of 2.7, which doesn't count, since the crystal absorbs at or near those wavelengths.", "Sunlight (AM1.5G) offers 44.0 mA/cm² above the band gap of 1.11 eV, of which a film 500 nm thick on a mirror, with no reflection at its front, absorbs 21.4. With only the radiative loss of a perfect absorber with that gap, a film's efficiency would be 15.7%. That is as uncertain as the absorption near the edge.", "The shift exceeds the gap that it corrects, so the strength of the absorption near the edge is uncertain. Where that absorption is strong, the index is uncertain too, even at long wavelengths. In a magnet one shift for all transitions is crude, and those within an ion's own shell, which colour many such crystals, are missing.", "A weaker band lies below the main absorption, and the onset at 1 per μm may be either's.", "The remaining notes are on the crystal's structure and ground state.", "The magnetic order is undecided, since the lowest states are too close to rank with confidence.", "The gap depends on the order: in r²SCAN and on the same k-points, another state, with opposed spins and no net moment, has a gap that is 0.09 eV wider.", "In r²SCAN, a gap as narrow as this crystal's is often half the real one, or less."]}, "run_times": {"this_property": ["HSE06 single point with band energies (12 atoms, 40 k-points, bands at 5 k-points, spin-polarised): 37 s on 16 vCPUs (Intel Xeon).", "r²SCAN single point with independent-particle optics (12 atoms, 224 k-points, 104 bands, k·p interpolation between the k-points, spin-polarised): 74 s on 16 vCPUs (Intel Xeon).", "r²SCAN single point with independent-particle optics (12 atoms, 224 k-points, 1 k-point for the optics, 22 empty bands, spin-polarised): 77 s on 16 vCPUs (Intel Xeon).", "Together these used 50 vCPU-minutes."]}}